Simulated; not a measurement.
{"series": "A radical breaks one of a surface atom's bonds (the surface: amorphous SiO₂ with 4.1 F per nm²; the site: 2; the bond: to *O (a back bond); the atom's end groups: F₂; the atom's bonds to the solid: 2; the atom that the radical attacks: its neighbour)", "what_changes": "the etchant", "about": "These values are gathered from the members' own records, and the series may have further members that aren't given here. A pair of members is compared in the methods that have both. The methods disagree on it if two put it in opposite orders, each by more than any stated margin, and it's otherwise too close to tell if one is within that margin. Signs are counted likewise. A percentage is null where the mean size is within the margin. Agreement between methods doesn't show that they're right.", "quantities": [{"quantity": "the adsorption energy, in eV", "methods_and_checks": [{"for": ["CF₃"], "about": "Plane-wave PAW DFT on slabs in VASP 6.6.1, with no zero-point terms. A learned potential proposed the structures, r²SCAN+rVV10 converged them, and any other method is a single point on those. For five abstractions of H from silanes and germane by H or Br atoms in the gas, whose measured activation energies are 0.03 to 0.22 eV, r²SCAN+rVV10 and HSE06-D3(BJ) gave no barrier, and CCSD(T) on r²SCAN+rVV10's paths was 67% too low, so all missed our mark. The highest step of one atom's removal didn't predict the measured activation energies of eight whole etches of Si and SiO₂, and missed our mark. Three of those, all by halogens or their atoms, had a stage for which no path to a stable product was found, and the other five were off by 0.8 eV on average (about 80%). These checks, and any counts of repeated searches, are from calculations in our DFT code, another code. The quickest 26 of 28 steps that were searched afresh in both codes had the same sort of outcome, though in one a search found only a part of the path. Their r²SCAN+rVV10 barriers and other energies differed by a mean 0.018 eV (under 2%), and by at most 0.05 eV but for two reaction energies (0.13 and 0.28 eV), whose searches probably found different products. The other 2 weren't compared. RPBE has no dispersion term, so can put a state that dispersion binds, as it does a large adsorbed molecule, far too high. The methods' agreement is therefore also counted without it. A value “on a cluster” is a hybrid's on the slab, corrected to the named method on a cluster that is cut from it, and so isn't independent of that hybrid's."}, {"for": ["H"], "about": "Plane-wave PAW DFT on slabs in VASP 6.6.1, with no zero-point terms. A learned potential proposed the structures, r²SCAN+rVV10 converged them, and any other method is a single point on those. For five abstractions of H from silanes and germane by H or Br atoms in the gas, whose measured activation energies are 0.03 to 0.22 eV, r²SCAN+rVV10 and HSE06-D3(BJ) gave no barrier, and CCSD(T) on r²SCAN+rVV10's paths was 67% too low, so all missed our mark. The highest step of one atom's removal didn't predict the measured activation energies of eight whole etches of Si and SiO₂, and missed our mark. Three of those, all by halogens or their atoms, had a stage for which no path to a stable product was found, and the other five were off by 0.8 eV on average (about 80%). These checks, and any counts of repeated searches, are from calculations in our DFT code, another code. The quickest 26 of 28 steps that were searched afresh in both codes had the same sort of outcome, though in one a search found only a part of the path. Their r²SCAN+rVV10 barriers and other energies differed by a mean 0.018 eV (under 2%), and by at most 0.05 eV but for two reaction energies (0.13 and 0.28 eV), whose searches probably found different products. The other 2 weren't compared. RPBE has no dispersion term, so can put a state that dispersion binds, as it does a large adsorbed molecule, far too high. The methods' agreement is therefore also counted without it."}], "members": [{"member": "CF₃", "note": "Its own record lists a doubt.", "r²SCAN+rVV10": -0.32, "HSE06-D3(BJ)": -0.21, "rev-vdW-DF2": -0.24, "RPBE": 0.38, "ωB97M-V on a cluster": -0.21}, {"member": "H", "note": "Its own record lists a doubt.", "r²SCAN+rVV10": -0.11, "HSE06-D3(BJ)": -0.05, "rev-vdW-DF2": -0.11, "RPBE": 0.11}], "agreement": {"margin": 0.03, "all methods but RPBE and ωB97M-V on a cluster": {"on_each_member's_sign": {"agree": 2, "disagree": 0}, "on_each_pair's_order": {"agree": 1, "disagree": 0}}, "all methods": {"on_each_member's_sign": {"agree": 0, "disagree": 2}, "on_each_pair's_order": {"agree": 0, "disagree": 1}}, "HSE06-D3(BJ) against r²SCAN+rVV10": {"on_each_member's_sign": {"agree": 2, "disagree": 0}, "on_each_pair's_order": {"agree": 1, "disagree": 0}, "mean_difference": 0.085, "mean_absolute_difference_as_percent_of_the_mean_size": 39.5, "mean_absolute_difference_in_changes_between_members_as_percent_of_their_mean_size": 23.8}, "rev-vdW-DF2 against r²SCAN+rVV10": {"on_each_member's_sign": {"agree": 2, "disagree": 0}, "on_each_pair's_order": {"agree": 1, "disagree": 0}, "mean_difference": 0.04, "mean_absolute_difference_as_percent_of_the_mean_size": 18.6, "mean_absolute_difference_in_changes_between_members_as_percent_of_their_mean_size": 38.1}, "RPBE against r²SCAN+rVV10": {"on_each_member's_sign": {"agree": 0, "disagree": 2}, "on_each_pair's_order": {"agree": 0, "disagree": 1}, "mean_difference": 0.46, "mean_absolute_difference_as_percent_of_the_mean_size": 214.0, "mean_absolute_difference_in_changes_between_members_as_percent_of_their_mean_size": 228.6}}}]}